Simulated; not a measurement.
{"formula": "Sn3(P2O7)2", "space_group": "P2_1/c", "property": "phonon spectrum", "method": {"name": "harmonic phonons by finite displacements in r²SCAN", "program": "The DFT code for the forces and phonopy 4.13 for the interpolation, with our own scripts for the force constants and sums", "known_error": "In our tests of r²SCAN on insulators without moments, the highest optical frequency at Γ, without any longitudinal shift, was typically 1.3% from the measured one (91 crystals) and the entropy at 298 K 1.2% (62), with nine in ten within about 6 and 4%, but one soft polar mode was 30% too low."}, "notes": ["The force constants are from frozen waves at 8 distinct wavevectors, on a superlattice that is at least 15 Å across.", "The LO–TO splitting is from Born charges and ε∞ found by perturbation theory with r²SCAN.", "The optical frequencies at Γ are without the shift of the longitudinal modes.", "The sums over the modes are given whether or not the crystal survives to each temperature, and leave out anharmonicity and thermal expansion.", "An instability between the calculated wavevectors could be missed, as could a weak one to a uniform strain.", "The Debye temperature is that of a Debye spectrum with the same mean frequency, and can lie far from the usual one, which rests on the sound waves.", "The dispersion's lines are in the reciprocal axes of the conventional cell, and run from Γ up to the wave that doubles the primitive cell. A point with * is interpolated, which is least sure for the lowest branches, and can make a real mode imaginary. At ζ = 0 the longitudinal modes have their shift for that direction. Only the lowest and the highest modes are listed, and … stands for the rest.", "Wavevectors q are in the reciprocal axes of the conventional cell.", "The values leave out spin–orbit coupling.", "The remaining notes are on the crystal's structure and ground state.", "The gap in r²SCAN is typically 20 to 30% too narrow, by our tests."], "caution": "The crystal's structure or ground state is in some doubt; see the notes after the results.", "structure": {"cell": {"a": 9.184, "b": 8.866, "c": 7.805, "beta": 106.97}, "sites": [["Sn", "2a", 0, 0, 0], ["Sn", "4e", 0.3034, 0.0704, 0.7062], ["P", "4e", 0.1385, 0.6836, 0.8716], ["P", "4e", 0.3341, 0.4701, 0.7855], ["O", "4e", -0.0038, 0.1385, 0.7895], ["O", "4e", 0.1369, 0.6469, 0.4034], ["O", "4e", 0.1489, 0.5944, 1.039], ["O", "4e", 0.1939, 0.0989, 0.1462], ["O", "4e", 0.289, 0.6445, 0.8127], ["O", "4e", 0.3619, 0.1116, 0.4621], ["O", "4e", 0.5318, -0.0291, 0.7878]], "relaxed_in": "r²SCAN", "starting_structure": "a calculated one from the Materials Project"}, "values": {"has_imaginary_modes": false, "highest_frequency_cm-1": 1248, "optical_frequencies_at_gamma_cm-1": [32, 51, 55, 61, 68, 70, 75, 79, 81, 91, 96, 108, 119, 123, 123, 127, 129, 143, 145, 148, 152, 152, 154, 157, 171, 179, 182, 182, 184, 194, 194, 201, 202, 205, 205, 209, 217, 218, 222, 242, 250, 252, 259, 261, 273, 285, 286, 306, 310, 315, 316, 321, 332, 333, 333, 372, 372, 373, 376, 381, 384, 387, 389, 471, 471, 472, 473, 480, 489, 490, 494, 512, 516, 518, 523, 528, 528, 535, 537, 550, 560, 570, 571, 572, 577, 578, 600, 612, 614, 614, 616, 756, 758, 762, 764, 858, 858, 862, 867, 978, 982, 990, 996, 1010, 1017, 1025, 1032, 1055, 1059, 1064, 1066, 1075, 1083, 1086, 1104, 1120, 1130, 1130, 1145, 1153, 1168, 1180, 1183], "highest_longitudinal_frequency_at_gamma_cm-1": 1248, "frequencies_at_zone_boundary_cm-1": {"q = (1/2, 0, 0)": [19, 38, 41, 48, 59, 60, 62, 66, 73, 75, 82, 94, 96, 100, 105, 109, 115, 122, 122, 127, 128, 143, 145, 147, 151, 156, 170, 170, 175, 178, 185, 186, 188, 195, 202, 204, 205, 206, 218, 226, 230, 238, 239, 240, 254, 262, 268, 282, 283, 288, 304, 311, 312, 313, 321, 335, 341, 346, 367, 367, 372, 381, 383, 386, 396, 398, 469, 471, 472, 473, 481, 491, 492, 494, 514, 517, 518, 518, 526, 527, 528, 535, 551, 565, 565, 572, 574, 578, 582, 611, 614, 614, 615, 617, 756, 758, 760, 767, 858, 860, 867, 880, 973, 980, 994, 998, 1017, 1019, 1023, 1054, 1056, 1058, 1062, 1062, 1081, 1082, 1086, 1118, 1129, 1131, 1145, 1151, 1151, 1159, 1189, 1211], "q = (0, 1/2, 0)": [30, 30, 38, 38, 52, 52, 62, 62, 74, 74, 84, 84, 96, 96, 102, 102, 117, 117, 135, 135, 142, 142, 147, 147, 150, 150, 170, 170, 178, 178, 190, 190, 196, 196, 207, 207, 210, 210, 211, 211, 216, 216, 245, 245, 258, 258, 267, 267, 287, 287, 309, 309, 316, 316, 324, 324, 334, 334, 373, 373, 374, 374, 385, 385, 390, 390, 469, 469, 476, 476, 486, 486, 492, 492, 515, 515, 520, 520, 530, 530, 535, 535, 556, 556, 570, 570, 575, 575, 598, 598, 613, 613, 614, 614, 758, 758, 770, 770, 859, 859, 871, 871, 981, 981, 993, 993, 1014, 1014, 1036, 1036, 1053, 1053, 1066, 1066, 1079, 1079, 1101, 1101, 1132, 1132, 1141, 1141, 1155, 1155, 1202, 1202], "q = (0, 0, 1/2)": [36, 36, 44, 44, 62, 62, 67, 67, 72, 72, 87, 87, 103, 103, 109, 109, 120, 120, 124, 124, 130, 130, 145, 145, 160, 160, 167, 167, 184, 184, 191, 191, 195, 195, 205, 205, 206, 206, 215, 215, 220, 220, 236, 236, 261, 261, 280, 280, 290, 290, 311, 311, 313, 313, 323, 323, 345, 345, 366, 366, 379, 379, 386, 386, 392, 392, 467, 467, 468, 468, 486, 486, 491, 491, 515, 515, 519, 519, 531, 531, 535, 535, 558, 558, 568, 568, 573, 573, 594, 594, 613, 613, 616, 616, 759, 759, 761, 761, 855, 855, 868, 868, 975, 975, 995, 995, 1022, 1022, 1032, 1032, 1049, 1049, 1068, 1068, 1085, 1085, 1100, 1100, 1132, 1132, 1137, 1137, 1160, 1160, 1220, 1220], "q = (1/2, 0, 1/2)": [39, 39, 48, 48, 51, 51, 67, 67, 74, 74, 83, 83, 94, 94, 112, 112, 119, 119, 125, 125, 139, 139, 150, 150, 163, 163, 165, 165, 182, 182, 190, 190, 199, 199, 201, 201, 204, 204, 213, 213, 228, 228, 250, 250, 257, 257, 269, 269, 298, 298, 311, 311, 316, 316, 322, 322, 332, 332, 371, 371, 376, 376, 385, 385, 390, 390, 466, 466, 472, 472, 486, 486, 490, 490, 517, 517, 519, 519, 529, 529, 536, 536, 559, 559, 568, 568, 570, 570, 599, 599, 615, 615, 616, 616, 755, 755, 766, 766, 858, 858, 874, 874, 979, 979, 993, 993, 1013, 1013, 1036, 1036, 1046, 1046, 1061, 1061, 1086, 1086, 1102, 1102, 1116, 1116, 1132, 1132, 1189, 1189, 1211, 1211], "q = (1/2, 1/2, 1/2)": [41, 41, 51, 51, 55, 55, 56, 56, 79, 79, 82, 82, 97, 97, 102, 102, 111, 111, 137, 137, 146, 146, 153, 153, 157, 157, 172, 172, 179, 179, 182, 182, 197, 197, 200, 200, 210, 210, 214, 214, 224, 224, 250, 250, 255, 255, 266, 266, 291, 291, 311, 311, 318, 318, 321, 321, 331, 331, 371, 371, 378, 378, 388, 388, 390, 390, 465, 465, 472, 472, 485, 485, 496, 496, 514, 514, 521, 521, 530, 530, 533, 533, 562, 562, 564, 564, 573, 573, 592, 592, 615, 615, 615, 615, 759, 759, 766, 766, 859, 859, 872, 872, 979, 979, 993, 993, 1014, 1014, 1032, 1032, 1057, 1057, 1058, 1058, 1089, 1089, 1094, 1094, 1117, 1117, 1132, 1132, 1193, 1193, 1207, 1207], "q = (1/2, 1/2, 0)": [41, 41, 47, 47, 55, 55, 69, 69, 80, 80, 83, 83, 96, 96, 101, 101, 118, 118, 126, 126, 134, 134, 143, 143, 157, 157, 171, 171, 178, 178, 186, 186, 201, 201, 202, 202, 209, 209, 216, 216, 222, 222, 240, 240, 256, 256, 276, 276, 284, 284, 308, 308, 312, 312, 326, 326, 337, 337, 368, 368, 376, 376, 389, 389, 398, 398, 470, 470, 475, 475, 484, 484, 495, 495, 515, 515, 520, 520, 526, 526, 531, 531, 556, 556, 572, 572, 576, 576, 594, 594, 614, 614, 616, 616, 760, 760, 766, 766, 859, 859, 875, 875, 977, 977, 996, 996, 1023, 1023, 1032, 1032, 1046, 1046, 1069, 1069, 1079, 1079, 1103, 1103, 1128, 1128, 1142, 1142, 1157, 1157, 1208, 1208], "q = (0, 1/2, 1/2)": [41, 41, 51, 51, 61, 61, 68, 68, 76, 76, 91, 91, 93, 93, 102, 102, 109, 109, 133, 133, 145, 145, 148, 148, 160, 160, 160, 160, 182, 182, 185, 185, 199, 199, 200, 200, 206, 206, 214, 214, 226, 226, 237, 237, 260, 260, 276, 276, 282, 282, 313, 313, 314, 314, 321, 321, 344, 344, 367, 367, 384, 384, 384, 384, 393, 393, 466, 466, 467, 467, 487, 487, 496, 496, 513, 513, 523, 523, 526, 526, 534, 534, 555, 555, 572, 572, 574, 574, 593, 593, 614, 614, 614, 614, 762, 762, 762, 762, 856, 856, 869, 869, 975, 975, 995, 995, 1020, 1020, 1027, 1027, 1059, 1059, 1066, 1066, 1088, 1088, 1092, 1092, 1132, 1132, 1141, 1141, 1156, 1156, 1218, 1218]}, "dispersion_cm-1": {"(ζ, 0, 0)": {"ζ = 0": [0, 0, 0, 32, 51, 55, 61, 69, 70, 76, 79, 81, 91, 96, 107, 119, 123, "…", 1145, 1153, 1168, 1180, 1211], "ζ = 1/4*": [15, 23, 38, 39, 56, 57, 59, 65, 73, 76, 78, 81, 96, 101, 108, "…", 1148, 1152, 1163, 1185, 1211], "ζ = 1/2": [19, 38, 41, 48, 59, 60, 62, 67, 73, 75, 82, 94, 96, 100, 105, "…", 1151, 1151, 1159, 1189, 1211]}, "(0, ζ, 0)": {"ζ = 0": [0, 0, 0, 32, 51, 55, 61, 68, 70, 75, 79, 82, 91, 96, 108, 119, 123, "…", 1145, 1153, 1168, 1183, 1211], "ζ = 1/4*": [18, 23, 31, 38, 49, 54, 60, 62, 68, 72, 84, 86, 94, 96, 106, "…", 1143, 1153, 1161, 1191, 1208], "ζ = 1/2": [30, 30, 38, 38, 52, 52, 62, 62, 74, 74, 84, 84, 96, 96, 102, 102, 117, 117, 135, 135, 142, 142, 147, 147, 150, 150, 170, 170, 178, 178, "…", 1101, 1101, 1132, 1132, 1141, 1141, 1155, 1155, 1202, 1202]}, "(0, 0, ζ)": {"ζ = 0": [0, 0, 0, 32, 51, 55, 61, 69, 70, 75, 79, 81, 91, 96, 107, 119, 123, "…", 1145, 1153, 1168, 1180, 1238], "ζ = 1/4*": [24, 25, 39, 40, 53, 60, 64, 66, 70, 72, 78, 81, 99, 99, 107, 120, "…", 1140, 1156, 1164, 1197, 1234], "ζ = 1/2": [36, 36, 44, 44, 62, 62, 67, 67, 72, 72, 87, 87, 103, 103, 109, 109, 120, 120, 124, 124, 130, 130, 145, 145, 160, 160, 167, 167, 183, 183, "…", 1100, 1100, 1132, 1132, 1137, 1137, 1160, 1160, 1220, 1220]}}, "density_of_states": {"bin_width_cm-1": 100, "percent_of_modes": [11, 16, 13, 13, 6, 12, 3, 3, 3, 3, 9, 6, 1]}, "mean_frequency_cm-1": 484, "mean_frequency_by_element_cm-1": {"Sn": 147, "P": 634, "O": 513}, "debye_temperature_of_the_mean_frequency_K": 928, "widest_gap_cm-1": 131, "branch_groups": [{"branches": 66, "range_cm-1": [0, 398], "kinetic_energy_percent": {"O": 62, "Sn": 26, "P": 12}}, {"branches": 8, "range_cm-1": [465, 497], "kinetic_energy_percent": {"O": 80, "P": 18}}, {"branches": 8, "range_cm-1": [512, 537], "kinetic_energy_percent": {"O": 76, "P": 22}}, {"branches": 12, "range_cm-1": [550, 624], "kinetic_energy_percent": {"O": 73, "P": 24}}, {"branches": 4, "range_cm-1": [755, 775], "kinetic_energy_percent": {"O": 56, "P": 44}}, {"branches": 4, "range_cm-1": [855, 893], "kinetic_energy_percent": {"O": 78, "P": 22}}, {"branches": 2, "range_cm-1": [973, 982], "kinetic_energy_percent": {"O": 89, "P": 10}}, {"branches": 2, "range_cm-1": [990, 998], "kinetic_energy_percent": {"O": 95}}, {"branches": 20, "range_cm-1": [1010, 1248], "kinetic_energy_percent": {"O": 64, "P": 36}}], "zero_point_energy_meV_per_atom": 89.9, "vibrational_free_energy_meV_per_atom": {"50 K": 90, "100 K": 88, "200 K": 78, "298 K": 63, "600 K": -17, "1000 K": -173}, "vibrational_entropy_J_per_K_mol_atoms": {"50 K": 2.0, "100 K": 5.5, "200 K": 12.4, "298 K": 18.2, "600 K": 31.6, "1000 K": 43.2}, "isochoric_heat_capacity_J_per_K_mol_atoms": {"50 K": 3.3, "100 K": 7.3, "200 K": 12.8, "298 K": 16.3, "600 K": 21.5, "1000 K": 23.5}, "isochoric_specific_heat_at_298_K_J_per_g_K": 0.488, "mean_on_site_force_constant_N_per_m": {"Sn": 244, "P": 993, "O": 352}, "rms_displacement_along_one_axis_at_298_K_Å": {"Sn": 0.107, "P": 0.096, "O": 0.119}, "rms_displacement_along_one_axis_at_0_K_Å": {"Sn": 0.04, "P": 0.043, "O": 0.061}, "rms_displacement_by_axis_at_298_K_Å": {"Sn": {"a": 0.109, "b": 0.105, "c": 0.112}, "P": {"a": 0.095, "b": 0.096, "c": 0.1}, "O": {"a": 0.118, "b": 0.121, "c": 0.122}}}, "ground_state": {"method": "r²SCAN", "program": "dft", "energy_above_hull_meV_per_atom": 34, "magnetic_order": "none"}, "notes_on_the_results": {"notes": ["The zone's boundary is listed only where a wave doubles the cell. The softest mode there has 53% of its kinetic energy on Sn, 32% on O and 16% on P, and moves the atoms mostly along b.", "The remaining notes are on the crystal's structure and ground state.", "The crystal's relaxation moved far from the starting structure."]}, "run_times": {"this_property": ["r²SCAN single point, 296 runs: from 16 s (42 atoms, 32 k-points) to 79 s (84 atoms, 16 k-points) on 16 vCPUs, summing to 2.9 h.", "r²SCAN DFPT permittivity and Born charges with their ground state (42 atoms, 16 k-points, further k-points of its own for the field's response): 31 s on 16 vCPUs (AMD EPYC).", "phonopy, phonon spectrum and thermal properties from given force constants (42 atoms): 12 s on 4 vCPUs (AMD EPYC).", "phonopy, phonon density of states from given force constants (42 atoms): 4 s on 4 vCPUs (AMD EPYC).", "phonopy, phonon dispersion from given force constants (42 atoms): 2 s on 4 vCPUs (AMD EPYC).", "Together these used 47 vCPU-hours."]}}